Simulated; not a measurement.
{"material": "ZrO2 with Si on 12.5% of the cation sites, with the dopants filling adjacent cation planes in turn, normal to the polar phase's b axis, stress-free", "wanted": "its permittivity, stiffness and piezoelectric constants", "series": ["ZrO2 with 4 Si on cation sites, in a cell of 32 formula units, stress-free: the dopants' arrangement changes", "ZrO2 with n Si on cation sites, in a cell of 32 formula units, with the dopants filling adjacent cation planes in turn, normal to the polar phase's b axis, stress-free: the number n changes", "ZrO2 with 4 X on cation sites, in a cell of 32 formula units, with the dopants filling adjacent cation planes in turn, normal to the polar phase's b axis, stress-free: the element X changes"], "method": "Plane-wave PAW DFT in our DFT code, at 0 K, in a neutral periodic cell of 32 formula units, Zr28Si4O64, with a smooth cutoff centred at 570 eV (510 in HSE06). Structures were searched with the learned potential PET-MAD, and relaxed on the forces of r²SCAN+rVV10. The search for the tetragonal phase leans against forms in which Hf and Zr lose their eighth bond, so such a form can lie lower. The cell's edges are relaxed and its angles held, but for the monoclinic one. Values in r²SCAN, PBEsol, LDA and HSE06 are each relaxed again in that functional, on its own lattice. Gaps are between the last filled and the first empty level on four k-points that include Γ, after a search for lower electronic states. Optical permittivities and Born charges are by perturbation theory, on k-points that our DFT code refines. The ions' harmonic response, the stiffness and the Berry phases are by finite differences on the k-point (¼, ¼, ¼), and in HSE06 on those four points.", "definitions": "Permittivities are relative and at fixed strain, stiffnesses are at fixed field, and piezoelectric constants are the proper ones. All are those of one domain, with no part from moving walls, hopping defects or a change of phase. Axes 1, 2 and 3 are x, y and z, which lie along or near each cell's a, b and c. In the polar phase a is the long axis, and c points along the polarisation as counted from the fluorite structure. The tetragonal phase has a cell like the fluorite's, and its fourfold axis is that of its largest shift, which is usually a. d33f is along c, with the plane across it clamped. A mean is a third of the trace. The effective polar frequency is that at which one vibration with all the Born charges' strength would give the ions' part of the permittivity. The shifts are means along axis 3, for a field or a strain along it, and linearity is tested only there. Coordinations are Hoppe's effective ones.", "known_errors": ["Mean errors of r²SCAN+rVV10 against measurements at room temperature, with marks that were set beforehand: monoclinic and polar fluorites' static permittivity, 17% on 4 values (mark 25%); bulk yttria-stabilised zirconia's static permittivity, 21% on 4 values (mark 20%) and 44% on 1 change with doping, which misses; doped tetragonal and cubic films' static permittivity, 41% on 6 values (mark 25%), which misses; yttria-stabilised zirconia's optical permittivity, 9% on 1 value (mark 10%).", "For HfO2 and its alloys alone, the sizes were off by these amounts: static permittivity −31 to +145% (8 values).", "For ZrO2 and its alloys alone, the sizes were off by these amounts: static permittivity −11 to +27% (6 values); optical permittivity +9% (1 value).", "Laboratories differ by up to about half on these permittivities. Stiffnesses, piezoelectric constants, strained films and uncompensated vacancies weren't checked against measurements.", "Against denser k-meshes, in one or two doped cells, the semilocal permittivities, stiffnesses and e33 moved by 0.2% at most, and the shears' e by under 2%, but the one k-point splits tetragonal HfO2's two equal principal values by up to 6%.", "In 16 polar cells VASP, along our DFT code's patterns of shifts, differed on average by 2.9% in the ions' part of ε33, 3.7% in e33 and 0.6% in C33.", "In 3 doped hafnias, the standard deviation between two or three quasi-random arrangements was 0 to 2% in the monoclinic phase's mean static permittivity, 1 to 5% in the polar one's, 18 to 39% in the tetragonal one's and 7 to 43% in e33.", "In 5 doped zirconias, the standard deviation between two or three quasi-random arrangements was 0 to 1% in the monoclinic phase's mean static permittivity, 1 to 10% in the polar one's, 2 to 7% in the tetragonal one's and 3 to 32% in e33."], "phases": {"polar orthorhombic (Pca2₁)": {"not_found": "It relaxed to a structure nearer to the tetragonal phase. It ended 0.26 Å rms from the pure tetragonal phase, with 0 atoms over 0.7 Å from its sites, and 14% of the way to the monoclinic phase."}, "tetragonal (P4₂/nmc)": {"mean_static_permittivity": {"r²SCAN+rVV10": 28.6, "r²SCAN": 31.0, "PBEsol": 30.2, "LDA": 27.9, "HSE06": 29.1}, "static_permittivity's_principal_values": {"r²SCAN+rVV10": [23.7, 29.5, 32.5], "r²SCAN": [22.8, 33.9, 36.3], "PBEsol": [27.3, 28.7, 34.5], "LDA": [26.1, 26.2, 31.4], "HSE06": [23.7, 30.7, 32.9]}, "mean_optical_permittivity": {"r²SCAN+rVV10": 4.93, "r²SCAN": 4.91, "PBEsol": 5.38, "LDA": 5.35, "HSE06": 4.59}, "Hill_bulk_and_shear_moduli_GPa": {"r²SCAN+rVV10": [210, 65]}, "gap_eV": {"r²SCAN+rVV10": 4.35, "r²SCAN": 4.37, "PBEsol": 3.84, "LDA": 3.88, "HSE06": 5.57}, "lattice_constants_A": {"r²SCAN+rVV10": [5.131, 4.994, 5.084], "r²SCAN": [5.168, 5.004, 5.082], "PBEsol": [5.086, 4.985, 5.098], "LDA": [5.051, 4.948, 5.05], "HSE06": [5.132, 4.989, 5.072]}, "share_of_Hf_and_Zr_with_eight_bonds_of_those_that_vacancies_allow": {"r²SCAN+rVV10": 1.0, "r²SCAN": 1.0, "PBEsol": 1.0, "LDA": 1.0, "HSE06": 1.0}, "what_explains_them_in_r²SCAN+rVV10": {"volume_per_cation_site_A3": 32.57, "density_g_per_cm3": 5.88, "by_element": {"Si": {"coordination": 4.0, "bond_A": 1.665, "bader_charge_e": 3.31, "mean_born_charge_e": 3.94, "shift_against_O_pm_per_MV_per_cm": 0.27}, "Zr": {"coordination": 6.9, "bond_A": 2.159, "bader_charge_e": 2.7, "mean_born_charge_e": 5.39, "shift_against_O_pm_per_MV_per_cm": 1.0}, "O": {"coordination": 2.8, "bond_A": 2.027, "bader_charge_e": -1.39, "mean_born_charge_e": -2.6}}, "anions'_mean_tetragonal_shift_along_a_b_c_A": [0.26, 0.0, 0.19], "effective_polar_frequency_per_cm": 283, "ions'_part_of_the_permittivity_33": {"linear": 24.5, "between fields of ±1 MV/cm": 24.6}}}, "monoclinic (P2₁/c)": {"not_found": "It relaxed to a structure nearer to the tetragonal phase. It ended 0.26 Å rms from the pure tetragonal phase, with 0 atoms over 0.7 Å from its sites, and 14% of the way to the monoclinic phase."}}, "changes": {"from": "ZrO2 with Si on 12.5% of the cation sites, stress-free", "the tetragonal phase's mean static permittivity": {"methods_agree_on_the_sign": "too close to tell", "note": "In at least one method the other case's tetragonal cell is far from its pure phase."}}, "r²SCAN+rVV10_structure_of_the_tetragonal_phase": {"cell_A": [[10.263, 0.0, 0.0], [0.0, 9.989, 0.0], [0.0, 0.0, 10.168]], "fractional_positions": {"Si": "0.9999 0.0002 0.0037; 0.9999 0.0002 0.4962; 0.2533 0.0002 0.7499; 0.7465 0.0002 0.7499", "Zr": "0.9999 0.2526 0.2500; 0.9999 0.2315 0.7499; 0.9999 0.5002 0.9917; 0.9999 0.5002 0.5082; 0.9999 0.7478 0.2499; 0.9999 0.7689 0.7499; 0.2473 0.0002 0.2499; 0.2447 0.2461 0.0042; 0.2545 0.2447 0.5065; 0.2469 0.5002 0.2499; 0.2435 0.5002 0.7499; 0.2545 0.7557 0.9933; 0.2447 0.7543 0.4956; 0.4999 0.0002 0.9982; 0.4999 0.0002 0.5016; 0.4999 0.2507 0.2499; 0.5000 0.2543 0.7499; 0.4999 0.5003 0.9994; 0.4999 0.5003 0.5005; 0.4999 0.7498 0.2499; 0.4999 0.7462 0.7499; 0.7525 0.0002 0.2499; 0.7454 0.2448 0.9933; 0.7552 0.2461 0.4956; 0.7529 0.5002 0.2499; 0.7563 0.5002 0.7499; 0.7551 0.7543 0.0042; 0.7454 0.7557 0.5064", "O": "0.1518 0.1519 0.1615; 0.1009 0.0941 0.4071; 0.1700 0.1191 0.6721; 0.0754 0.1179 0.9170; 0.1081 0.3867 0.1133; 0.1440 0.3559 0.3628; 0.1067 0.3645 0.6151; 0.1405 0.3648 0.8623; 0.1439 0.6445 0.1370; 0.1081 0.6136 0.3865; 0.1404 0.6356 0.6376; 0.1067 0.6359 0.8847; 0.1009 0.9063 0.0927; 0.1518 0.8484 0.3382; 0.0754 0.8825 0.5828; 0.1699 0.8813 0.8277; 0.3923 0.1292 0.1108; 0.3548 0.1257 0.3649; 0.4144 0.1502 0.6030; 0.3372 0.0935 0.8570; 0.3561 0.3746 0.1332; 0.3926 0.3720 0.3846; 0.3562 0.3863 0.6319; 0.3909 0.3595 0.8864; 0.3926 0.6285 0.1153; 0.3561 0.6258 0.3667; 0.3908 0.6410 0.6135; 0.3561 0.6141 0.8680; 0.3548 0.8748 0.1350; 0.3923 0.8713 0.3891; 0.3372 0.9069 0.6429; 0.4143 0.8502 0.8968; 0.6450 0.1257 0.1350; 0.6075 0.1291 0.3890; 0.6627 0.0935 0.6428; 0.5854 0.1502 0.8969; 0.6072 0.3720 0.1153; 0.6437 0.3746 0.3667; 0.6091 0.3595 0.6135; 0.6438 0.3864 0.8680; 0.6437 0.6259 0.1332; 0.6072 0.6285 0.3846; 0.6437 0.6142 0.6319; 0.6090 0.6410 0.8863; 0.6075 0.8713 0.1108; 0.6450 0.8747 0.3648; 0.5855 0.8503 0.6030; 0.6626 0.9069 0.8570; 0.8990 0.0941 0.0928; 0.8480 0.1520 0.3383; 0.9245 0.1179 0.5829; 0.8299 0.1191 0.8278; 0.8558 0.3559 0.1371; 0.8917 0.3868 0.3866; 0.8594 0.3648 0.6377; 0.8932 0.3645 0.8847; 0.8916 0.6136 0.1132; 0.8558 0.6445 0.3627; 0.8931 0.6359 0.6151; 0.8594 0.6357 0.8621; 0.8480 0.8484 0.1616; 0.8990 0.9063 0.4071; 0.8298 0.8813 0.6721; 0.9244 0.8826 0.9170"}}, "run_times": ["one phase's search with PET-MAD, and its r²SCAN+rVV10 relaxations in our DFT code, 6 runs (96 atoms): 156 to 344 s each on 8 vCPUs (AMD EPYC).", "r²SCAN+rVV10 relaxations and responses to fields and strains, for 1 phase, in our DFT code (96 atoms): 563 s on 16 vCPUs (AMD EPYC).", "the phases relaxed again in r²SCAN, in our DFT code, with steps from PET-MAD (96 atoms): 103 s on 8 vCPUs (Intel Xeon).", "r²SCAN relaxations and responses to fields and strains, for 1 phase, in our DFT code (96 atoms): 1,039 s on 16 vCPUs (Intel Xeon).", "the phases relaxed again in PBEsol, in our DFT code, with steps from PET-MAD (96 atoms): 88 s on 8 vCPUs (Intel Xeon).", "PBEsol relaxations and responses to fields and strains, for 1 phase, in our DFT code (96 atoms): 516 s on 16 vCPUs (AMD EPYC).", "the phases relaxed again in LDA, in our DFT code, with steps from PET-MAD (96 atoms): 92 s on 8 vCPUs (Intel Xeon).", "LDA relaxations and responses to fields and strains, for 1 phase, in our DFT code (96 atoms): 288 s on 16 vCPUs (AMD EPYC).", "HSE06 relaxations and responses to fields and strains, for 1 phase, in our DFT code (96 atoms): 3,111 s on 16 vCPUs (AMD EPYC)."]}